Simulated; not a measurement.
{"formula": "TaMn2B4", "space_group": "Immm", "property": "phonon spectrum", "method": {"name": "harmonic phonons by finite displacements in r²SCAN", "program": "The DFT code for the forces and phonopy 4.13 for the interpolation, with our own scripts for the force constants and sums", "known_error": "In our tests on crystals that r²SCAN makes magnetic metals, the highest optical frequency at Γ, without any longitudinal shift, was typically 4% from the measured one and at worst 19% (12 crystals), but it gave a stable ferromagnet (hcp Co) a large imaginary mode in two programs."}, "notes": ["The force constants are from frozen waves at 18 distinct wavevectors, on a superlattice that is at least 12 Å across.", "The electrons are smeared by 0.15 eV, which weakens any anomaly that comes from the Fermi surface.", "The sums over the modes are given whether or not the crystal survives to each temperature, and leave out anharmonicity, thermal expansion, the electrons' part and the spins' part.", "The k-points can move a metal's low modes far: in our tests a denser mesh raised one by half in one metal, and made a large imaginary one real in another.", "An instability that the Fermi surface causes between the calculated wavevectors could be missed, as could a weak one to a uniform strain.", "The Debye temperature is that of a Debye spectrum with the same mean frequency, and can lie far from the usual one, which rests on the sound waves.", "The dispersion's lines are in the reciprocal axes of the conventional cell, and run from Γ up to the wave that doubles the primitive cell. A point with * is interpolated, which is least sure for the lowest branches, and can make a real mode imaginary.", "Wavevectors q are in the reciprocal axes of the conventional cell.", "The values leave out spin–orbit coupling.", "The remaining notes are on the crystal's structure and ground state.", "r²SCAN can give a metal moments that are too large, or that the real one lacks, and can choose the wrong order."], "structure": {"cell": {"a": 3.022, "b": 3.158, "c": 12.926}, "sites": [["Ta", "2a", 0, 0, 0], ["Mn", "4j", 0.5, 0, 0.1877], ["B", "4i", 0, 0, 0.4289], ["B", "4j", 0.5, 0, 0.3549]], "relaxed_in": "r²SCAN", "starting_structure": "a calculated one from the Materials Project"}, "values": {"has_imaginary_modes": false, "highest_frequency_cm-1": 823, "optical_frequencies_at_gamma_cm-1": [188, 193, 201, 229, 243, 329, 468, 478, 481, 494, 503, 590, 602, 615, 694, 728, 783, 807], "frequencies_at_zone_boundary_cm-1": {"q = (0, 0, 1)": [91, 95, 141, 161, 162, 194, 235, 237, 332, 460, 472, 488, 491, 492, 602, 609, 615, 699, 729, 784, 806], "q = (0, 1/2, 1/2)": [161, 177, 194, 219, 228, 244, 244, 281, 286, 453, 471, 488, 522, 529, 565, 656, 664, 687, 704, 793, 794], "q = (1/2, 0, 1/2)": [164, 180, 207, 228, 231, 259, 261, 286, 290, 490, 494, 516, 565, 579, 609, 614, 616, 746, 757, 794, 796], "q = (1/2, 1/2, 0)": [173, 194, 200, 246, 247, 265, 268, 291, 295, 492, 537, 545, 546, 583, 606, 643, 680, 731, 757, 759, 794]}, "dispersion_cm-1": {"(ζ, 0, 0)": {"ζ = 0": [0, 0, 0, 188, 193, 201, 229, 243, 329, 468, 478, 481, 494, 503, 590, 602, 615, 694, 728, 783, 807], "ζ = 1/4*": [121, 127, 179, 208, 219, 234, 235, 253, 313, 483, 488, 504, 540, 576, 580, 603, 615, 683, 711, 805, 822], "ζ = 1/2": [164, 180, 207, 226, 233, 259, 261, 287, 290, 490, 495, 516, 565, 580, 609, 614, 616, 747, 757, 794, 796], "ζ = 3/4*": [140, 146, 172, 190, 221, 239, 241, 257, 317, 477, 493, 497, 544, 566, 582, 603, 617, 689, 709, 810, 818], "ζ = 1": [91, 95, 141, 161, 162, 194, 235, 237, 332, 460, 472, 488, 491, 492, 602, 609, 615, 699, 729, 784, 806]}, "(0, ζ, 0)": {"ζ = 0": [0, 0, 0, 188, 193, 201, 229, 243, 329, 468, 478, 481, 494, 503, 590, 602, 615, 694, 728, 783, 807], "ζ = 1/4*": [115, 121, 163, 205, 212, 213, 231, 250, 313, 458, 478, 495, 502, 514, 576, 630, 639, 694, 716, 788, 797], "ζ = 1/2": [161, 177, 194, 221, 225, 244, 247, 278, 287, 452, 471, 491, 518, 532, 566, 657, 664, 687, 703, 793, 793], "ζ = 3/4*": [134, 145, 158, 188, 214, 215, 234, 258, 315, 459, 475, 478, 506, 516, 588, 632, 639, 693, 719, 790, 798], "ζ = 1": [91, 95, 141, 161, 162, 194, 235, 237, 332, 460, 472, 488, 491, 492, 602, 609, 615, 699, 729, 784, 806]}, "(0, 0, ζ)": {"ζ = 0": [0, 0, 0, 188, 193, 201, 229, 243, 329, 468, 478, 481, 494, 503, 590, 602, 615, 694, 728, 783, 807], "ζ = 1/4*": [30, 31, 51, 185, 189, 200, 230, 242, 329, 466, 480, 482, 490, 502, 593, 602, 615, 695, 729, 783, 806], "ζ = 1/2": [59, 61, 96, 177, 180, 197, 233, 240, 329, 463, 482, 484, 484, 499, 600, 602, 615, 697, 730, 783, 805], "ζ = 3/4*": [81, 85, 129, 166, 168, 195, 236, 237, 331, 461, 475, 487, 488, 495, 602, 606, 615, 699, 730, 783, 806], "ζ = 1": [91, 95, 141, 161, 162, 194, 235, 237, 332, 460, 472, 488, 491, 492, 602, 609, 615, 699, 729, 784, 806]}}, "density_of_states": {"bin_width_cm-1": 50, "percent_of_modes": [0, 1, 3, 11, 15, 10, 3, 0, 0, 9, 11, 8, 8, 6, 6, 6, 4]}, "mean_frequency_cm-1": 450, "mean_frequency_by_element_cm-1": {"Ta": 182, "Mn": 257, "B": 615}, "debye_temperature_of_the_mean_frequency_K": 864, "widest_gap_cm-1": 120, "branch_groups": [{"branches": 9, "range_cm-1": [0, 332], "kinetic_energy_percent": {"Mn": 65, "Ta": 33}}, {"branches": 12, "range_cm-1": [452, 823], "kinetic_energy_percent": {"B": 98}}], "zero_point_energy_meV_per_atom": 83.8, "vibrational_free_energy_meV_per_atom": {"50 K": 84, "100 K": 83, "200 K": 78, "298 K": 66, "600 K": -1, "1000 K": -143}, "vibrational_entropy_J_per_K_mol_atoms": {"50 K": 0.3, "100 K": 2.4, "200 K": 8.2, "298 K": 14.1, "600 K": 28.0, "1000 K": 39.8}, "isochoric_heat_capacity_J_per_K_mol_atoms": {"50 K": 1.1, "100 K": 5.2, "200 K": 12.2, "298 K": 16.8, "600 K": 22.3, "1000 K": 23.9}, "isochoric_specific_heat_at_298_K_J_per_g_K": 0.353, "mean_on_site_force_constant_N_per_m": {"Ta": 396, "Mn": 228, "B": 250}, "rms_displacement_along_one_axis_at_298_K_Å": {"Ta": 0.041, "Mn": 0.052, "B": 0.059}, "rms_displacement_along_one_axis_at_0_K_Å": {"Ta": 0.024, "Mn": 0.036, "B": 0.052}, "rms_displacement_by_axis_at_298_K_Å": {"Ta": {"a": 0.039, "b": 0.04, "c": 0.043}, "Mn": {"a": 0.055, "b": 0.054, "c": 0.047}, "B": {"a": 0.056, "b": 0.062, "c": 0.059}}}, "ground_state": {"method": "r²SCAN", "program": "dft", "energy_above_hull_meV_per_atom": 0, "magnetic_order": "ferromagnetic"}, "notes_on_the_results": {"notes": ["The zone's boundary is listed only where a wave doubles the cell. The softest mode there has 78% of its kinetic energy on Ta and 12% on Mn, and moves the atoms mostly along a. Ta moves furthest.", "The forces are those of its calculated ferromagnetic order at 0 K."]}, "run_times": {"this_property": ["r²SCAN single point, 123 runs (spin-polarised): from 9 s (7 atoms, 1,600 k-points) to 2.5 min (28 atoms, 400 k-points) on 16 vCPUs (AMD EPYC), summing to 3.3 h.", "phonopy, phonon spectrum and thermal properties from given force constants (7 atoms): 2 s on 4 vCPUs (Intel Xeon).", "phonopy, phonon density of states from given force constants (7 atoms): 2 s on 4 vCPUs (Intel Xeon).", "phonopy, phonon dispersion from given force constants (7 atoms): 1 s on 4 vCPUs (Intel Xeon).", "Together these used 53 vCPU-hours."]}}